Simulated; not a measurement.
{"series": "Selective deposition: each precursor, with no inhibitor, on two surfaces. The first is TiN(111), with a full layer of NH in the places of the next N, and the second is amorphous SiO₂ with 4.1 OH per nm²", "what_changes": "the precursor", "about": "These values are gathered from the members' own records, and the series may have further members that aren't given here. A pair of members is compared in the methods that have both. The methods disagree on it if two put it in opposite orders, each by more than any stated margin, and it's otherwise too close to tell if one is within that margin. Signs are counted likewise. A percentage is null where the mean size is within the margin. Agreement between methods doesn't show that they're right.", "quantities": [{"quantity": "log₁₀ of the precursor's uptake on the first surface over that on the second, at 250 °C", "methods_and_checks": ["Plane-wave PAW DFT, on periodic slabs. Learned potentials quenched any glass and proposed the poses and paths, and r²SCAN+rVV10 refined the lowest, so it gives the structures, bond lengths and charges. The other functionals' energies are single points on those structures, with hybrids only where the slab has a gap. A lower pose or path may exist, and only a few sorts of first reaction were searched. Rates are by transition-state theory, with the precursor at 10 Pa, and some vibrations only estimated. They can't exceed the collisions, so methods that reach that limit agree whatever their barriers. The precursor's uptake is how often an empty site gains it for at least a second. Where the bound molecule stays that long, every collision is assumed to count, less any that a calculated saddle before that state turns back. Otherwise it's the collisions times the chance of its likeliest reaction that leaves its central atom there. It has a range where a product can fall back or carry that atom off, or where the whole molecule, if it ignored its neighbours, would fill most sites but leaves within a second, as the further step that uses that state up takes a second or no time. Where r²SCAN+rVV10 has a by-product leave within that second, its calculated exit is the further step, and gives no range. A method that gives a member such a range has no value for it, so the tallies leave it out, and can overstate the agreement. An H that splits off on a metal is assumed not to return. rev-vdW-DF2 and optB88-vdW are close kin, so their agreement shows little. A star marks what is bound to the surface, and ·H a molecule or ligand that has taken up a hydrogen. This method's transition states missed our check against measurements: r²SCAN+rVV10 put 18 of 19, mostly of small molecules on silicon and metals, lower against the gas than experiments do, and was off by 0.38 eV on average (76% of their mean size, or 3.7 decades in a rate at 250 °C), and rev-vdW-DF2 by 0.30 eV (59%). A second check judged r²SCAN+rVV10's mean errors by pass marks that we fixed beforehand. Its measurements are mostly of small molecules, and its desorptions mostly of weakly bound ones, near 200 K. The 55 free-energy barriers to desorption from metals were 22% off, mostly too high, which passes, but is no better than guessing one value for all (rev-vdW-DF2 was 30% off, mostly too low, and misses). Without Au and Ag r²SCAN+rVV10's error is 32%, which would miss. The 31 on bare oxides and graphite were 18% off, which passes (rev-vdW-DF2 was 29% off, and misses). The 20 prefactors of desorption were 1.5 decades off, mostly too high, which only just passes, but is no better than guessing one value for all. The 16 free-energy barriers to a first reaction on metals were 26% off, mostly too low, which misses (rev-vdW-DF2 was 26% off, mostly too low, and misses). The 14 free-energy barriers to a layer's decomposition on metals were 51% off, mostly too high, which misses, and is no better than guessing one value for all (rev-vdW-DF2 was 50% off, and misses). The worst was four times too high, in a perfect layer that left its fragments no free site, and 3 more layers gave no value. The 10 chances that a precursor reacts at a collision were 4.2 decades off, too high in 8, which misses, and is no better than guessing one value for all (rev-vdW-DF2 was 4.0 decades off, too high in 8, and misses). About half of those references are our estimates from the dose that saturates a face, whereas the calculation is for its best site. The 12 chances that H₂ or CH₄ reacts at a collision with a metal were 1.6 decades off, too high in 12, which passes (rev-vdW-DF2 was 1.0 decades off, too high in 10, and passes). The 43 full layers' densities were 27% off, which misses. On metals the outcome was right for 42 of 43 molecules that react on heating, and 18 of 27 that leave whole, which misses. Another 5 of its slowest cases hadn't ended. No rate was checked for a precursor of Mo, Ru or Hf, on a native oxide, or for any precursor on a layer. Such calculations failed our test of whether they predict a measured selectivity. A kinetic rule, which we fixed beforehand, turned their energies into a call of growth on one surface, on the other, or with no selectivity. It was right for 22 of 50 published cases (44%), where always saying “no selectivity” is right for 25. Of the 25 selective cases it got 6 and had 3 backwards, and it called 9 of the other 25 selective. Where all the functionals agreed it was right for 19 of 38. On 24 further cases it got 11, as does that same guess. This tests the slabs, the energies and that rule together, and says nothing of any one energy's accuracy. The simpler comparisons of rates that are given here weren't tested themselves, and neither they nor the methods' agreement should be read as a forecast of whether or where a film grows. Each surface is one small, ideal patch, which is taken to stay as it is. A rate is that of the most reactive site that was found, however scarce, so a face with few such sites can seem as reactive as one with many. Steps, grain boundaries, dirt, later reactions, the precursor's decomposition in the gas and the growth of nuclei are left out, so a ratio of first steps' rates isn't a film's selectivity."], "members": [{"member": "HfCl₄ [hafnium tetrachloride]", "note": "By r²SCAN+rVV10, on NH-covered TiN the precursor is taken up by reacting (N–H* + HfCl₄ → N–HfCl₃* + HCl), at about 10^4 s⁻¹. On SiO₂ the precursor is taken up by reacting (O–H* + HfCl₄ → O–HfCl₃* + HCl), at about 10^4 s⁻¹. Its calculated uptake is within tenfold on the two by all 3 methods. It's over 1 s⁻¹ on both by all 3 methods.", "r²SCAN+rVV10": 0.0, "rev-vdW-DF2": 0.4, "optB88-vdW": 0.0}, {"member": "HfCp(NMe₂)₃ [(cyclopentadienyl)tris(dimethylamido)hafnium]", "note": "By r²SCAN+rVV10, on NH-covered TiN the precursor is taken up by reacting (N–H* + HfCp(NMe₂)₃ → N–Hf(C₅H₅)(NMe₂)₂* + HNMe₂), at under 10^-10 s⁻¹. On NH-covered TiN part of that reaction's way has no calculated top, so the rate may be too high. On SiO₂ the precursor is taken up by reacting (O–H* + HfCp(NMe₂)₃ → O–Hf(C₅H₅)(NMe₂)₂* + HNMe₂), at about 10^4 s⁻¹. Its calculated uptake is at least tenfold faster on SiO₂ by all 3 methods. Its reaction on NH-covered TiN has these doubts. A stretch of its way has no located saddle, and a higher one may lie there. One of its bonds parts where no saddle was located, so its saddle is that of another stage. On its path the molecule comes near its periodic image, so the values include that contact. Its binding on SiO₂ has these doubts. One of its paths starts from a minimum at about -1.8 eV in r²SCAN+rVV10, which lies below the bound molecule but wasn't counted as whole. A molecule that settles there is held more firmly, and may face higher barriers, than is given.", "r²SCAN+rVV10": -17.6, "rev-vdW-DF2": -19.9, "optB88-vdW": -16.7}, {"member": "Mo(CO)₆ [hexacarbonylmolybdenum]", "note": "By r²SCAN+rVV10, on NH-covered TiN the precursor is taken up by reacting (Mo(CO)₆ → Mo(CO)₅* + CO), at about 10^-7 s⁻¹. On NH-covered TiN that reaction may have an easier way than the one that is given, so the rate may be too low. On SiO₂ the precursor is taken up by reacting (Mo(CO)₆ → Mo(CO)₅* + CO), at about 10^-5 s⁻¹. Its calculated uptake is at least tenfold faster on SiO₂ by all 3 methods. It's under 10^-4 s⁻¹ on both by r²SCAN+rVV10 and rev-vdW-DF2. Its reaction on NH-covered TiN has these doubts. Another proposed path, which might be lower, came to nothing in DFT.", "r²SCAN+rVV10": -2.7, "rev-vdW-DF2": -2.3, "optB88-vdW": -3.6}, {"member": "Mo(PhEt)₂ [bis(ethylbenzene)molybdenum]", "note": "By r²SCAN+rVV10, on NH-covered TiN the precursor is taken up by reacting (Mo(PhEt)₂ → Mo(PhEt)* + PhEt), at under 10^-10 s⁻¹. On SiO₂ the precursor is taken up by reacting (O–H* + Mo(PhEt)₂ → O–Mo(PhEt)(PhEt·H)*), at very roughly 10^-6 s⁻¹, or at very roughly 10^-2 s⁻¹ if that product, which can fall back, is used up at once. On SiO₂ the top is approximate, so the rate is rough. On SiO₂ that reaction may have an easier way than the one that is given, so the rate may be too low. Its calculated uptake is at least tenfold faster on SiO₂ by all 3 methods. Its binding on SiO₂ has these doubts. Its reaction on SiO₂ has these doubts. Its top is the highest structure on the lowest way through all that DFT's search calculated, and may be no true saddle. Its reaction energy is that of a lower form of the product, to which no way was calculated."}, {"member": "MoCl₅ [molybdenum pentachloride]", "note": "By r²SCAN+rVV10, on NH-covered TiN the precursor binds by 2.5 eV and stays, and is assumed to be taken up at every collision, which is an upper limit, as any barrier on its way in is left out. On NH-covered TiN it has no bond, and is held only as an ion (-0.9 e), so that binding probably weakens as more arrive, and no hybrid checked it. On SiO₂ the precursor is taken up by reacting (O–H* + MoCl₅ → O–MoCl₄* + HCl), at about 10^3 s⁻¹. Its calculated uptake is at least tenfold faster on NH-covered TiN by r²SCAN+rVV10 and rev-vdW-DF2, but within tenfold on the two by optB88-vdW. It's over 1 s⁻¹ on both by all 3 methods. Its binding on NH-covered TiN has these doubts. The bound molecule is an ion, with a Bader charge of -0.9 e and no bond to the face. Its periodic images repel it, so a lone one would bind more strongly. Its reaction on SiO₂ has these doubts. Another proposed path, which might be lower, came to nothing in DFT.", "r²SCAN+rVV10": 1.0, "rev-vdW-DF2": 2.0, "optB88-vdW": 0.0}, {"member": "MoOCl₄ [tetrachlorooxomolybdenum]", "note": "By r²SCAN+rVV10, on NH-covered TiN the precursor binds by 2.9 eV and stays, and is assumed to be taken up at every collision, which is an upper limit, as any barrier on its way in is left out. On NH-covered TiN it has no bond, and is held only as an ion (-0.8 e), so that binding probably weakens as more arrive, and no hybrid checked it. On SiO₂ the precursor is taken up by reacting (O–H* + MoOCl₄ → O–MoOCl₃* + HCl), at about 10^1 s⁻¹. On SiO₂ that reaction may have an easier way than the one that is given, so the rate may be too low. Its calculated uptake is at least tenfold faster on NH-covered TiN by all 3 methods. It's over 1 s⁻¹ on both by all 3 methods. Its binding on NH-covered TiN has these doubts. The bound molecule is an ion, with a Bader charge of -0.8 e and no bond to the face. Its periodic images repel it, so a lone one would bind more strongly. Its reaction on SiO₂ has these doubts. Its top is that of an earlier step, on the one way that DFT traced back from its path's start, and another way might be lower.", "r²SCAN+rVV10": 2.7, "rev-vdW-DF2": 3.6, "optB88-vdW": 2.4}, {"member": "Ru(tmm)(CO)₃ [tricarbonyl(trimethylenemethane)ruthenium]", "note": "By r²SCAN+rVV10, on NH-covered TiN the precursor soon desorbs, and has no reaction, as far as our few DFT runs show, that leaves its central atom there. On SiO₂ the precursor is taken up by reacting (O–H* + Ru(tmm)(CO)₃ → O–Ru(CO)₃(tmm·H)*), at about 10^-4 s⁻¹. Its reaction on SiO₂ has these doubts. Its reaction energy is that of a lower form of the product, to which no way was calculated."}, {"member": "RuCp₂ [bis(cyclopentadienyl)ruthenium]", "note": "By r²SCAN+rVV10, on NH-covered TiN the precursor is taken up by reacting (N–H* + RuCp₂ → N–Ru(C₅H₅)* + CpH), at under 10^-10 s⁻¹. On SiO₂ the precursor is taken up by reacting (O–H* + RuCp₂ → O–Ru(C₅H₅)* + CpH), at under 10^-10 s⁻¹. Its calculated uptake is at least tenfold faster on SiO₂ by all 3 methods. It's under 10^-4 s⁻¹ on both by all 3 methods.", "r²SCAN+rVV10": -12.1, "rev-vdW-DF2": -12.6, "optB88-vdW": -12.9}, {"member": "RuO₄ [ruthenium tetroxide]", "note": "By r²SCAN+rVV10, on NH-covered TiN the precursor binds by 2.8 eV and stays, and is assumed to be taken up at every collision, which is an upper limit, as any barrier on its way in is left out. On NH-covered TiN the face has to rearrange to reach its bound state. On SiO₂ the precursor is taken up by reacting (O–H* + RuO₄ → O–RuO₃(OH)*), at under 10^-10 s⁻¹, or at about 10^-6 s⁻¹ if that product, which can fall back, is used up at once. Its calculated uptake is at least tenfold faster on NH-covered TiN by all 3 methods. Its binding on NH-covered TiN has these doubts. The face has rearranged under the bound molecule, in that 3 of its Ti–N bonds parted. The binding includes that, and no barrier to it was searched for. The single point of the bound molecule has a force of 0.12 eV/Å, where the run that made its structure had 0.03."}]}, {"quantity": "the precursor's binding energy on the first clean surface less that on the second, in eV, which is negative where the first binds it more strongly", "methods_and_checks": ["Plane-wave PAW DFT, on periodic slabs. Learned potentials quenched any glass and proposed the poses and paths, and r²SCAN+rVV10 refined the lowest, so it gives the structures, bond lengths and charges. The other functionals' energies are single points on those structures, with hybrids only where the slab has a gap. A lower pose or path may exist, and only a few sorts of first reaction were searched. This method's transition states missed our check against measurements: r²SCAN+rVV10 put 18 of 19, mostly of small molecules on silicon and metals, lower against the gas than experiments do, and was off by 0.38 eV on average (76% of their mean size, or 3.7 decades in a rate at 250 °C), and rev-vdW-DF2 by 0.30 eV (59%). A second check judged r²SCAN+rVV10's mean errors by pass marks that we fixed beforehand. Its measurements are mostly of small molecules, and its desorptions mostly of weakly bound ones, near 200 K. The 55 free-energy barriers to desorption from metals were 22% off, mostly too high, which passes, but is no better than guessing one value for all (rev-vdW-DF2 was 30% off, mostly too low, and misses). Without Au and Ag r²SCAN+rVV10's error is 32%, which would miss. The 31 on bare oxides and graphite were 18% off, which passes (rev-vdW-DF2 was 29% off, and misses). The 20 prefactors of desorption were 1.5 decades off, mostly too high, which only just passes, but is no better than guessing one value for all. The 16 free-energy barriers to a first reaction on metals were 26% off, mostly too low, which misses (rev-vdW-DF2 was 26% off, mostly too low, and misses). The 14 free-energy barriers to a layer's decomposition on metals were 51% off, mostly too high, which misses, and is no better than guessing one value for all (rev-vdW-DF2 was 50% off, and misses). The worst was four times too high, in a perfect layer that left its fragments no free site, and 3 more layers gave no value. The 10 chances that a precursor reacts at a collision were 4.2 decades off, too high in 8, which misses, and is no better than guessing one value for all (rev-vdW-DF2 was 4.0 decades off, too high in 8, and misses). About half of those references are our estimates from the dose that saturates a face, whereas the calculation is for its best site. The 12 chances that H₂ or CH₄ reacts at a collision with a metal were 1.6 decades off, too high in 12, which passes (rev-vdW-DF2 was 1.0 decades off, too high in 10, and passes). The 43 full layers' densities were 27% off, which misses. On metals the outcome was right for 42 of 43 molecules that react on heating, and 18 of 27 that leave whole, which misses. Another 5 of its slowest cases hadn't ended. No rate was checked for a precursor of Mo, Ru or Hf, on a native oxide, or for any precursor on a layer. These are calculated steps on ideal slabs, and no forecast of whether or where a film grows, even where the methods agree. A rule that we built on such steps called 22 of 50 published cases of selective deposition rightly (44%), where always saying “no selectivity” gets 25."], "members": [{"member": "HfCl₄ [hafnium tetrachloride]", "r²SCAN+rVV10": -0.25, "rev-vdW-DF2": -0.28, "optB88-vdW": -0.16}, {"member": "HfCp(NMe₂)₃ [(cyclopentadienyl)tris(dimethylamido)hafnium]", "note": "Its binding on SiO₂ has these doubts. One of its paths starts from a minimum at about -1.8 eV in r²SCAN+rVV10, which lies below the bound molecule but wasn't counted as whole. A molecule that settles there is held more firmly, and may face higher barriers, than is given.", "r²SCAN+rVV10": 0.35, "rev-vdW-DF2": 0.36, "optB88-vdW": 0.4}, {"member": "Mo(CO)₆ [hexacarbonylmolybdenum]", "r²SCAN+rVV10": 0.3, "rev-vdW-DF2": 0.27, "optB88-vdW": 0.42}, {"member": "Mo(PhEt)₂ [bis(ethylbenzene)molybdenum]", "note": "Its binding on SiO₂ has these doubts. ", "r²SCAN+rVV10": 0.24, "rev-vdW-DF2": 0.23, "optB88-vdW": 0.33}, {"member": "MoCl₅ [molybdenum pentachloride]", "note": "Its binding on NH-covered TiN has these doubts. The bound molecule is an ion, with a Bader charge of -0.9 e and no bond to the face. Its periodic images repel it, so a lone one would bind more strongly.", "r²SCAN+rVV10": -1.38, "rev-vdW-DF2": -0.98, "optB88-vdW": -0.94}, {"member": "MoOCl₄ [tetrachlorooxomolybdenum]", "note": "Its binding on NH-covered TiN has these doubts. The bound molecule is an ion, with a Bader charge of -0.8 e and no bond to the face. Its periodic images repel it, so a lone one would bind more strongly.", "r²SCAN+rVV10": -1.93, "rev-vdW-DF2": -1.57, "optB88-vdW": -1.63}, {"member": "Ru(tmm)(CO)₃ [tricarbonyl(trimethylenemethane)ruthenium]", "r²SCAN+rVV10": 0.34, "rev-vdW-DF2": 0.31, "optB88-vdW": 0.48}, {"member": "RuCp₂ [bis(cyclopentadienyl)ruthenium]", "r²SCAN+rVV10": 0.39, "rev-vdW-DF2": 0.39, "optB88-vdW": 0.45}, {"member": "RuO₄ [ruthenium tetroxide]", "note": "Its binding on NH-covered TiN has these doubts. The face has rearranged under the bound molecule, in that 3 of its Ti–N bonds parted. The binding includes that, and no barrier to it was searched for. The single point of the bound molecule has a force of 0.12 eV/Å, where the run that made its structure had 0.03.", "r²SCAN+rVV10": -2.15, "rev-vdW-DF2": -1.6, "optB88-vdW": -1.75}]}]}